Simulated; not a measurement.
{"formula": "Ca3Ni4In7", "space_group": "C2/m", "property": "Bader charges", "method": {"name": "r²SCAN, with Bader's analysis of the density", "program": "our DFT code", "known_error": "In our tests on over 100 crystals, our DFT code's and VASP's mean charges of an element differed by 0.01 e in the median, and by about 0.3 e at most, in perchlorates, where our DFT code's match a calculation with all the electrons."}, "notes": ["Sites are numbered by element in the order of the structure's list, and are given only where an element's atoms differ by 0.05 e or more.", "A Bader charge is not an oxidation state: in a salt it's usually smaller, and in an alloy it also counts how the atoms share the space.", "Our own script averages the atoms' charges, and gives any maximum of the density on a bond between two like atoms of a non-metal or metalloid to those atoms.", "Electrons between the atoms, as in an electride, count as an atom's unless the density has a maximum there."], "values": {"mean_charges_e": {"Ca": 1.37, "Ni": -0.73, "In": -0.17}, "charges_of_unlike_sites_e": {"Ca1": 1.42, "Ca2": 1.34, "Ni1": -0.7, "Ni2": -0.76, "In1": -0.32, "In2": -0.1, "In3": -0.18, "In4": -0.15}, "mean_basin_volumes_Å3": {"Ca": 14.3, "Ni": 19.4, "In": 24.3}}, "structure": {"cell": {"a": 16.207, "b": 4.38, "c": 9.756, "beta": 122.93}, "sites": [["Ca", "2a", 0, 0, 0], ["Ca", "4i", 0.3108, 0, 0.3019], ["Ni", "4i", 0.1164, 0, 0.8299], ["Ni", "4i", 0.3328, 0, 0.7158], ["In", "2c", 0, 0, 0.5], ["In", "4i", 0.163, 0, 0.4214], ["In", "4i", 0.3142, 0, 0.9669], ["In", "4i", 0.4967, 0, 0.7253]], "relaxed_in": "r²SCAN", "starting_structure": "a calculated one from the Alexandria database"}, "ground_state": {"method": "r²SCAN", "program": "our DFT code", "energy_above_hull_meV_per_atom": 80, "magnetic_order": "none"}, "run_times": {"this_property": ["Our DFT code, r²SCAN single point with Bader charges (14 atoms, 288 k-points): 36 s on 16 vCPUs (Intel Xeon)."]}}